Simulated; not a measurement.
{"formula": "FeRu2Ir", "space_group": "Pnma", "property": "magnetic ground state among collinear orders", "method": {"name": "r²SCAN", "program": "dft", "known_error": "On metals of V to Ni other than oxides and halides in our tests, it told rightly whether a magnet has a net moment or is an antiferromagnet in 82 of 96, made strong magnets' net moments 14% too large on average, and gave moments to 13 of 22 that have no magnetic order. Its competing phases and elements may have used any of our builds. Put on one zero, their energies agreed within 0.13 meV per atom in nine of ten, but about one magnetic run in fifty ended in another state."}, "notes": ["The moments are spins alone, and a site's is that within a sphere whose radius is about 0.4 of its atom's shortest bond.", "The values with spin–orbit coupling rest on a further run, with no atom moved and the spins started along c. All the others leave it out.", "r²SCAN puts the magnetic metals Cr, Fe and Co too low in energy beside many of their compounds, so one that has been made can seem unstable, most of all where that element is among its competing phases.", "Plain r²SCAN's moments in the antiferromagnetic metals that we tested were about right where the measured ones are large, but 1 to 2 μB too high where those are about 2 μB or less. Plain r²SCAN also gives moments, small or large, to many metals that have no magnetic order."], "caution": "Some of these results are doubtful; see the notes after them.", "structure": {"cell": {"a": 4.666, "b": 4.277, "c": 10.66}, "sites": [["Fe", "4c", 0.0834, 0.25, 0.0635], ["Ru", "4c", 0.0897, 0.25, 0.8185], ["Ru", "4c", 0.0966, 0.25, 0.5607], ["Ir", "4c", 0.0761, 0.25, 0.3123]], "relaxed_in": "r²SCAN", "starting_structure": "a calculated one from the Alexandria database"}, "values": {"magnetic_order": "antiferromagnetic", "kind_of_order_is_decided_in_this_method": true, "net_moment_μB_per_formula_unit": 0.0, "site_moments_μB": {"Fe": [2.82, -2.82], "Ir": [0.03, -0.03]}, "with_spin_orbit": {"sizes_of_spin_moments_μB": {"Fe": 2.82}}, "without_it_on_the_same_k_points": {"sizes_of_spin_moments_μB": {"Fe": 2.82}}, "list_of_orders": [{"order": "spins opposed in all of the Fe–Fe pairs at 2.69 Å, half at 4.57 Å and half at 7.15 Å", "energy_meV_per_magnetic_atom": -80}, {"order": "the ground state's order (spins opposed in all of the Fe–Fe pairs at 2.69 Å, all at 4.57 Å and all at 7.15 Å)", "energy_meV_per_magnetic_atom": -77}, {"order": "spins opposed in all of the Fe–Fe pairs at 2.69 Å, none at 4.57 Å and none at 7.15 Å", "energy_meV_per_magnetic_atom": -68}, {"order": "spins opposed in half of the Fe–Fe pairs at 2.69 Å, none at 4.57 Å and all at 7.15 Å", "energy_meV_per_magnetic_atom": -41}, {"order": "parallel spins", "energy_meV_per_magnetic_atom": 0}]}, "ground_state": {"method": "r²SCAN", "program": "dft", "energy_above_hull_meV_per_atom": 118}, "notes_on_the_results": {"notes": ["By their coarse meshes of k-points, the list's energies can be several meV off.", "Spins are opposed in all of the Fe–Fe pairs at 2.65 Å. The spins form alternating (011) layers, 1.5 to 2.5 Å apart.", "This is the lowest state found from 13 collinear starts. The list's distances and energies, per Fe, are from rougher runs with fewer k-points, on the structure relaxed from parallel spins. With the two compared states relaxed and with the full k-points, this state lies 90 meV per Fe below parallel spins. The order that is lowest in the list ends 1.6 meV per Fe above this one. The list leaves out further states, from −38 up."]}}